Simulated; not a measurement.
{"formula": "Bi2W2O9", "space_group": "Pbcn", "property": "point defect", "of": {"defect": "interstitial H"}, "method": {"name": "DD-RSH-CAM supercell at one k-point, with the atoms held where r²SCAN left them after a search in PBEsol, and corrected for its size", "program": "VASP 6.6.1, with our DFT code for the band gap and the permittivities, and pydefect 0.10.1 for the correction", "known_error": "This sort of defect wasn't checked systematically, but donors' levels deeper than 0.1 eV were 0.4 eV from measured ones on average, and anion vacancies' 0.2 eV."}, "notes": ["Charges from +1 to −1 were calculated, in a supercell of 208 atoms whose images lie 10.9 Å apart. There, at one mean-value k-point, away from Γ, VASP relaxed eleven defect structures with PBEsol, and then, with r²SCAN, the best at each charge that the defect held. A relaxation stops, often at its first step in the second functional, once it is predicted to gain under 4 meV more in the first or 8 meV in the second, and that gain is counted. One that runs out of steps may have up to 50 meV left. The size correction (after Kumagai and Oba) uses a static permittivity of 31 to 56 by axis.", "Only its likeliest places were calculated, so a lower one may have been missed. Only the nearest neighbours are listed, so longer bonds may be left out."], "caution": "Some of these results are doubtful; see the notes after them.", "values": {"host_band_gap_eV": 4.18, "stable_charges": [1, -1], "further_charges_may_be_stable": true, "transition_levels": [{"charges": "+1/-1", "above_valence_band_eV": 3.48, "below_conduction_band_eV": 0.7}]}, "structure": {"cell": {"a": 23.837, "b": 5.437, "c": 5.458}, "sites": [["Bi", "8d", 0.1963, 0.2282, 0.134], ["W", "8d", 0.0764, 0.2543, 0.6666], ["O", "4c", 0, 0.6911, 0.25], ["O", "8d", 0.0655, 0.0423, 0.4256], ["O", "8d", 0.0879, 0.4695, 0.9937], ["O", "8d", 0.1514, 0.1809, 0.7269], ["O", "8d", 0.2498, 0.0121, 0.414]], "relaxed_in": "r²SCAN", "starting_structure": "a measured one from the Crystallography Open Database"}, "ground_state": {"method": "r²SCAN", "program": "our DFT code", "energy_above_hull_meV_per_atom": 0, "magnetic_order": "none"}, "notes_on_the_results": {"notes": ["VASP then ran DD-RSH-CAM on five of the defect's structures and on the perfect cell, with the atoms held. Those are the states that were stable in r²SCAN or might become so, and the hybrid hasn't tested any other charge. The valence-band top is the perfect cell's highest level, moved by r²SCAN's step from its k-point to the true top, and the gap of 4.2 eV is DD-RSH-CAM's by our DFT code. These values leave out spin–orbit coupling, which narrows the ground state's gap by 0.09 eV. DD-RSH-CAM's share of exact exchange falls from 100% at short range to 18% at long range, which is the inverse of the crystal's electronic permittivity, and is half way between at 0.4 Å. Where a band edge is made of d levels whose shell isn't full, DD-RSH-CAM's gap can be far too wide: by 1 to 3 eV in the monoxides from MnO to NiO (Liu et al., 2020, J. Phys.: Condens. Matter 32, 015502). In our tests it is 0.7 eV too wide in TiO₂, whose shell is empty, and in LiCoO₂, whose cobalt has no moment, it is 6.5 eV where HSE06 gives 4.2.", "As the Fermi level rises through the gap, the defect's charge goes from +1 to −1. (+1/−1) lies 3.48 eV above the valence-band top and 0.70 eV below the conduction-band bottom. It takes more than one electron at once, but there the charge 0 lies 0.03 eV higher, so near that a negative U isn't shown.", "Counting from the valence-band top, the study from r²SCAN's energies, in HSE06's gap of 3.6 eV, has (+1/0) at 3.20 eV; (0/−1) at 3.38 eV. That puts (+1/0) 0.37 eV and (0/−1) 0.19 eV below HSE06's conduction-band bottom. That study's energy at a charge of 0 isn't plain r²SCAN's, whose self-interaction tends to spread a carrier. The trapped electron's energy is taken from its orbital, as calculated in the same structure without that carrier. Not all of that study's levels are settled.", "At a charge of +1, it has 1 O at 0.98 Å. At a charge of −1, it has 1 O at 0.99 Å.", "At a charge of −1, DD-RSH-CAM leaves a force of 0.7 eV/Å, net of any in the perfect cell, on an atom, so that state might gain up to some tenths of an eV by relaxing. With self-interaction taken out, the study in r²SCAN traps an electron 0.37 eV from the conduction-band bottom, at a charge of 0. Methods can differ by half an eV or more on such a carrier, even on one structure.", "In r²SCAN the lowest state at a charge of −1 came from the proton's own structure, and lies 0.60 eV below the best from the other starting structures. From +1 to that state the H stays bonded to O, and the highest filled orbital then has its largest share, 13%, on one W.", "The remaining notes are on the crystal's structure and ground state.", "Without spin–orbit coupling, a wide gap in r²SCAN of an oxide of Bi is typically within about 10% of the measured edge of absorption."]}, "run_times": {"this_property": ["Our DFT code, r²SCAN DFPT permittivity and Born charges with their ground state (52 atoms, 24 k-points, further k-points of its own for the field's response): 84 s on 16 vCPUs (AMD EPYC).", "Our DFT code, RPA@r²SCAN dielectric matrix at one q-point with its ground state (52 atoms, 2 k-points, 2,951 empty bands, 100 eV screening cutoff): 6.0 min on 16 vCPUs (AMD EPYC).", "Our DFT code, DD-RSH-CAM single point (52 atoms, 18 k-points): 5.5 min on 32 vCPUs (AMD EPYC).", "Our DFT code, DD-RSH-CAM's screened stand-in single point with band energies (52 atoms, 18 k-points, bands at 4 k-points): 8.8 min on 32 vCPUs (AMD EPYC).", "Our DFT code, r²SCAN single point (52 atoms, 18 k-points): 34 s on 4 vCPUs (AMD EPYC).", "Our DFT code, HSE06 single point with band energies (52 atoms, 18 k-points, bands at 4 k-points): 5.3 min on 32 vCPUs (AMD EPYC).", "Our DFT code, r²SCAN single point with band energies (52 atoms, 30 k-points, bands at 4 k-points): 18 s on 16 vCPUs (AMD EPYC).", "Our DFT code, r²SCAN DFPT Γ-point phonons, permittivity and Born charges with their ground state (52 atoms, 24 k-points, further k-points of its own for the field's response): 6.8 min on 16 vCPUs (AMD EPYC).", "pydefect, finite-size charge corrections, 19 runs: 3 to 7 s each on 4 vCPUs, summing to 83 s.", "Its runs, timed or not, include those on the perfect crystal, and the semilocal search for the defect's structures."]}}